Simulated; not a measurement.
{"formula": "RbCdSnCl5", "space_group": "C2/c", "property": "electric field gradients and quadrupole couplings", "method": {"name": "r²SCAN+rVV10", "program": "dft", "known_error": "In our tests on 74 crystals, 83 quadrupole couplings of various elements lay typically 10% from the measured ones, and within 25% four times in five, though small ones can be far off."}, "notes": ["The gradients are for atoms at rest. Vzz is the tensor's principal value of largest size. A coupling is the size of eQVzz/h, for the isotope's tabulated quadrupole moment Q (Stone, IAEA, INDC(NDS)-0833, 2021). A site's number counts its element's sites in the structure's order.", "Spin–orbit coupling is left out, which can move the gradients at and beside Sn. In our tests it moved some heavy elements' by next to nothing, and Bi's in Bi₂Se₃ by over half.", "The remaining notes are on the crystal's structure and ground state.", "The gap of a halide in r²SCAN+rVV10 is typically 25 to 35% too narrow, by our tests."], "caution": "Some of these results are doubtful; see the notes after them.", "structure": {"cell": {"a": 9.027, "b": 12.473, "c": 9.824, "beta": 112.43}, "sites": [["Rb", "4e", 0, 0.3513, 0.25], ["Cd", "4e", 0, 0.683, 0.25], ["Sn", "4a", 0, 0, 0], ["Cl", "4e", 0, 0.0948, 0.25], ["Cl", "8f", 0.1238, 0.2083, 0.6122], ["Cl", "8f", 0.1775, 0.4339, 0.9529]], "relaxed_in": "r²SCAN+rVV10", "starting_structure": "a calculated one from the Alexandria database"}, "values": {"sites": {"Rb": {"Vzz_1e21_V_per_m2": 4.08, "asymmetry": 0.1, "isotope": "87Rb", "quadrupole_coupling_size_MHz": 13.2, "highest_NQR_line_MHz": 6.6}, "Cd": {"Vzz_1e21_V_per_m2": -4.29, "asymmetry": 0.94}, "Sn": {"Vzz_1e21_V_per_m2": -8.76, "asymmetry": 0.06}, "Cl1": {"Vzz_1e21_V_per_m2": 7.06, "asymmetry": 0.63, "Vzz_axis": "at 26° to its shortest bond (to Sn)", "isotope": "35Cl", "quadrupole_coupling_size_MHz": 14.0, "highest_NQR_line_MHz": 7.42}, "Cl2": {"Vzz_1e21_V_per_m2": 9.79, "asymmetry": 0.48, "Vzz_axis": "at 15° to its shortest bond (to Cd)", "isotope": "35Cl", "quadrupole_coupling_size_MHz": 19.3, "highest_NQR_line_MHz": 10.0}, "Cl3": {"Vzz_1e21_V_per_m2": 9.76, "asymmetry": 0.39, "Vzz_axis": "at 13° to its shortest bond (to Cd)", "isotope": "35Cl", "quadrupole_coupling_size_MHz": 19.3, "highest_NQR_line_MHz": 9.89}}}, "ground_state": {"method": "r²SCAN+rVV10", "program": "dft", "energy_above_hull_meV_per_atom": 90, "magnetic_order": "none"}, "notes_on_the_results": {"notes": ["By Löwdin's projections, Cl1's p orbital along the axis of Vzz holds 1.72 electrons, and the two across it 1.90 each on average; Cl2's p orbital along the axis of Vzz holds 1.79 electrons, and the two across it 1.92 each on average; Cl3's p orbital along the axis of Vzz holds 1.78 electrons, and the two across it 1.92 each on average. These counts move charge from anions to cations, so they compare only between sites with like neighbours, and to about 0.03 electron. In our tests an imbalance of under 0.2 electron followed the gradient poorly.", "Where the asymmetry is near 1, Vzz's sign and axis say little."]}, "run_times": {"this_property": ["r²SCAN+rVV10 single point with electric field gradients (16 atoms, 84 k-points): 26 s on 16 vCPUs (Intel Xeon).", "r²SCAN+rVV10 single point (16 atoms, 84 k-points): 22 s on 16 vCPUs (Intel Xeon).", "Together these used 13 vCPU-minutes."]}}